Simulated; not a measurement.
{"material": "amorphous Mg₀.₅Si₀.₅O₁.₀₉N₀.₂₇ on GaN", "family": "amorphous insulators on GaN and silicon carbide", "design": {"channel": "GaN", "host": "Mg", "guest": "Si", "share": 0.5, "nitrogen": 0.2}, "what": "one cell of amorphous Mg₀.₅Si₀.₅O₁.₀₉N₀.₂₇", "formula": "Mg26N14O57Si26", "method": "Quenched from the melt with the learned potential PET-MAD, which also gave the vibrations, and relaxed with its cell in r²SCAN (our DFT code). The gap with vibrations is from one snapshot, so its difference from the gap at rest is noisy. A gap is at Γ. It passes over one filled level for every 20 anions, and up to as many empty ones that are spread over fewer than ten atoms. The optical permittivity is from r²SCAN in VASP.", "check_against_measurements": {"summary": "Barriers for holes were compared with 18 photoemission values from three groups, mostly of simple oxides on GaN. A change of insulator within one group's values was 0.63 eV off, against 1.03 eV for predicting no change, but among the metal oxides alone it was hardly better than predicting no change. Barriers for electrons failed the same check (1.6 eV off, no better than no change), and oxynitrides, the interface's own dipole and the other properties are unchecked.", "properties": {"barrier for holes": {"bar": "missed, with an error in a change of 0.63 eV, where 0.5 was allowed and predicting no change gives 1.03", "least_change_taken_as_resolved": "0.65 eV"}}, "failed": {"barrier for electrons": "an error in a change of 1.63 eV, against a bar of 0.50 and 1.60 for predicting no change"}}, "known_limit": "Against 12 measured cases on GaN and SiC, ten of this method's conduction edges were within about 0.8 eV, as often high as low. MgO's was about 3 eV too low, and that of an oxide of Al and Ti 1.5 eV too high. So a change in the barrier for electrons between insulators was no better than predicting none.", "caveats": ["By our own rule, a cell is partly crystallised if its cations' strongest Bragg peak is over half a perfect crystal's. Glassy ones have 0.15 to 0.4 of it, and some lie between.", "The hybrid's gaps of these glasses can miss those of real films by about 2 eV either way. Silica's is 9.9 eV against a measured 8.9 (Afanas'ev and Stesmans, 2000), and MgO's barriers on GaN are 2.3 eV for holes and 0.1 for electrons, against a measured 1.2 and 2.8 (Supardan and colleagues, 2019)."], "quench_ps": 14.4, "partly_crystallised": false, "density_g_cm3": 2.562, "optical_permittivity_zz": 2.651, "gap_ev": {"r2scan": 3.359, "hse06": 4.275, "dielectric_dependent_pbe0": 6.089, "dielectric_dependent_pbe0_with_vibrations": 5.807}, "cations": {"Mg": {"anions_around": 4.346, "median_bond_angstrom": 2.022}, "Si": {"anions_around": 3.962, "median_bond_angstrom": 1.648}}, "largest_force_left_ev_angstrom": 0.027, "structure_from_learned_potential": {"lattice_angstrom": [[11.719, 0.0, 0.0], [0.0, 11.719, 0.0], [0.0, 0.0, 11.719]], "sites_fractional": [["O", 0.9716, 0.2829, 0.3203], ["Si", 0.1671, 0.207, 0.5726], ["O", 0.8421, 0.5238, 0.6995], ["Si", 0.4171, 0.2811, 0.5932], ["Si", 0.5474, 0.6467, 0.7809], ["Mg", 0.2097, 0.7206, 0.6086], ["Mg", 0.7065, 0.512, 0.9551], ["O", 0.8736, 0.5007, 0.9249], ["N", 0.483, 0.1784, 0.5033], ["O", 0.171, 0.5336, 0.9434], ["Mg", 0.6995, 0.8625, 0.0881], ["Mg", 0.7236, 0.2523, 0.8267], ["Si", 0.9732, 0.7891, 0.5285], ["Si", 0.1388, 0.15, 0.8139], ["O", 0.7447, 0.1846, 0.6785], ["O", 0.1392, 0.8824, 0.8339], ["Mg", 0.9766, 0.2304, 0.9273], ["O", 0.2916, 0.2249, 0.6266], ["Mg", 0.14, 0.9344, 0.4931], ["O", 0.3699, 0.8841, 0.8181], ["O", 0.1592, 0.0953, 0.4918], ["Mg", 0.8628, 0.5368, 0.5271], ["Mg", 0.5803, 0.1411, 0.6508], ["Si", 0.9449, 0.7573, 0.1379], ["Mg", 0.0433, 0.9351, 0.979], ["Si", 0.2552, 0.9312, 0.7613], ["Mg", 0.7108, 0.6341, 0.2203], ["Si", 0.3572, 0.3479, 0.2273], ["O", 0.9803, 0.6715, 0.254], ["O", 0.0964, 0.7301, 0.4839], ["O", 0.2448, 0.0675, 0.7831], ["O", 0.0112, 0.4964, 0.3874], ["Mg", 0.258, 0.3801, 0.9422], ["O", 0.6835, 0.1128, 0.9182], ["O", 0.5442, 0.0298, 0.77], ["N", 0.035, 0.7296, 0.0336], ["O", 0.9262, 0.7969, 0.8258], ["Mg", 0.9073, 0.0485, 0.3949], ["O", 0.5561, 0.732, 0.6679], ["O", 0.7248, 0.8373, 0.7921], ["N", 0.4835, 0.5208, 0.7406], ["O", 0.7099, 0.2766, 0.2256], ["Mg", 0.6133, 0.0163, 0.4343], ["Mg", 0.3464, 0.6044, 0.2614], ["Si", 0.3689, 0.5138, 0.6469], ["Si", 0.5189, 0.3892, 0.7954], ["O", 0.4724, 0.7039, 0.8832], ["Si", 0.8321, 0.9065, 0.8397], ["O", 0.6835, 0.9969, 0.5869], ["O", 0.9034, 0.3711, 0.5279], ["O", 0.6205, 0.7759, 0.2233], ["O", 0.2351, 0.7043, 0.2023], ["O", 0.8583, 0.0025, 0.7426], ["O", 0.8612, 0.1961, 0.0413], ["Si", 0.4317, 0.828, 0.9325], ["O", 0.1644, 0.8953, 0.319], ["Si", 0.6777, 0.1322, 0.2488], ["Mg", 0.6027, 0.8907, 0.6998], ["Si", 0.78, 0.0788, 0.0215], ["O", 0.0831, 0.1951, 0.688], ["O", 0.0403, 0.084, 0.8843], ["O", 0.2482, 0.8869, 0.63], ["N", 0.3238, 0.2341, 0.3174], ["O", 0.4229, 0.3565, 0.9018], ["O", 0.8728, 0.7028, 0.5648], ["Mg", 0.2814, 0.864, 0.1719], ["O", 0.4321, 0.8967, 0.2297], ["O", 0.2595, 0.4885, 0.7387], ["O", 0.6698, 0.4894, 0.1295], ["N", 0.4549, 0.122, 0.983], ["O", 0.9366, 0.4697, 0.1636], ["O", 0.0429, 0.4576, 0.7807], ["Si", 0.9304, 0.5431, 0.2822], ["O", 0.4522, 0.6915, 0.3496], ["N", 0.6994, 0.0458, 0.1357], ["O", 0.7495, 0.0884, 0.3583], ["Mg", 0.5018, 0.0191, 0.1308], ["Mg", 0.9133, 0.2505, 0.6415], ["O", 0.5448, 0.8642, 0.4298], ["O", 0.8965, 0.1061, 0.5501], ["Mg", 0.1239, 0.729, 0.3198], ["O", 0.3292, 0.8014, 0.0205], ["O", 0.8851, 0.3126, 0.8046], ["N", 0.1268, 0.314, 0.4828], ["O", 0.8102, 0.7281, 0.1185], ["Si", 0.0014, 0.3596, 0.4307], ["Mg", 0.2026, 0.6899, 0.0365], ["Mg", 0.9948, 0.5597, 0.0214], ["O", 0.0265, 0.8528, 0.6435], ["Si", 0.0771, 0.9582, 0.2279], ["Mg", 0.7952, 0.6867, 0.7376], ["Mg", 0.144, 0.1867, 0.3447], ["Mg", 0.4773, 0.7236, 0.5174], ["N", 0.5373, 0.1138, 0.2815], ["O", 0.5755, 0.3009, 0.0553], ["N", 0.845, 0.9557, 0.9744], ["Si", 0.7979, 0.063, 0.6341], ["Mg", 0.264, 0.4018, 0.4249], ["O", 0.6711, 0.6221, 0.8361], ["N", 0.5081, 0.2829, 0.7045], ["Si", 0.0525, 0.7933, 0.7675], ["N", 0.121, 0.6725, 0.7492], ["N", 0.5441, 0.9121, 0.9792], ["O", 0.4997, 0.3769, 0.2463], ["Si", 0.4534, 0.2604, 0.004], ["O", 0.9616, 0.8829, 0.1991], ["Mg", 0.8784, 0.3034, 0.1861], ["Si", 0.445, 0.178, 0.3676], ["O", 0.6418, 0.3902, 0.8596], ["O", 0.8057, 0.5571, 0.3401], ["Si", 0.9055, 0.4533, 0.798], ["Si", 0.1487, 0.5449, 0.8011], ["O", 0.1514, 0.2638, 0.8937], ["O", 0.1497, 0.964, 0.1107], ["Si", 0.5499, 0.0433, 0.9076], ["Si", 0.614, 0.3681, 0.1682], ["Si", 0.5121, 0.8104, 0.3034], ["O", 0.3474, 0.6377, 0.5855], ["N", 0.3835, 0.4143, 0.5457], ["O", 0.3477, 0.3084, 0.0885], ["O", 0.9568, 0.8956, 0.4454], ["O", 0.034, 0.0758, 0.2815], ["N", 0.2779, 0.4565, 0.2637]]}, "structure_after_r2scan": {"lattice_angstrom": [[11.72, -0.094, -0.071], [-0.094, 11.733, 0.145], [-0.071, 0.145, 11.647]], "sites_fractional": [["O", 0.9702, 0.2805, 0.3256], ["Si", 0.1704, 0.2084, 0.5734], ["O", 0.8366, 0.524, 0.6998], ["Si", 0.4203, 0.2846, 0.5929], ["Si", 0.5456, 0.6474, 0.7836], ["Mg", 0.2078, 0.7237, 0.6119], ["Mg", 0.7093, 0.5108, 0.9573], ["O", 0.8752, 0.4961, 0.9252], ["N", 0.4843, 0.1858, 0.5023], ["O", 0.1687, 0.5308, 0.9453], ["Mg", 0.6994, 0.8619, 0.0867], ["Mg", 0.7188, 0.2542, 0.8189], ["Si", 0.9695, 0.7907, 0.529], ["Si", 0.1398, 0.1505, 0.8166], ["O", 0.7472, 0.1847, 0.6738], ["O", 0.1375, 0.8833, 0.8359], ["Mg", 0.9778, 0.2307, 0.9284], ["O", 0.2962, 0.2236, 0.627], ["Mg", 0.1375, 0.938, 0.4946], ["O", 0.3681, 0.8841, 0.8197], ["O", 0.1576, 0.0982, 0.4932], ["Mg", 0.8588, 0.5365, 0.5274], ["Mg", 0.5823, 0.1429, 0.6458], ["Si", 0.9439, 0.7563, 0.1354], ["Mg", 0.0428, 0.9348, 0.9804], ["Si", 0.2533, 0.9333, 0.7637], ["Mg", 0.7101, 0.6327, 0.2223], ["Si", 0.3578, 0.3449, 0.223], ["O", 0.9781, 0.6716, 0.2538], ["O", 0.0906, 0.73, 0.4877], ["O", 0.2446, 0.0685, 0.7877], ["O", 0.0185, 0.4957, 0.3826], ["Mg", 0.2608, 0.3826, 0.9395], ["O", 0.684, 0.1141, 0.9158], ["O", 0.5435, 0.0312, 0.7675], ["N", 0.0332, 0.7284, 0.0318], ["O", 0.9236, 0.7973, 0.8279], ["Mg", 0.9117, 0.0545, 0.3933], ["O", 0.5548, 0.7333, 0.6687], ["O", 0.7228, 0.8371, 0.7921], ["N", 0.4821, 0.5222, 0.7411], ["O", 0.7106, 0.2755, 0.2256], ["Mg", 0.6173, 0.0105, 0.4306], ["Mg", 0.3443, 0.6052, 0.2585], ["Si", 0.3653, 0.5153, 0.6481], ["Si", 0.5213, 0.3906, 0.7945], ["O", 0.4713, 0.7033, 0.8847], ["Si", 0.8304, 0.906, 0.8411], ["O", 0.6838, 0.9971, 0.5854], ["O", 0.9093, 0.3745, 0.53], ["O", 0.6213, 0.7741, 0.2246], ["O", 0.2302, 0.7055, 0.2072], ["O", 0.8585, 0.0032, 0.7428], ["O", 0.8634, 0.1941, 0.0439], ["Si", 0.432, 0.8261, 0.9341], ["O", 0.1646, 0.8973, 0.3223], ["Si", 0.678, 0.1308, 0.2475], ["Mg", 0.6002, 0.8925, 0.7009], ["Si", 0.7796, 0.0782, 0.0212], ["O", 0.0859, 0.1963, 0.6886], ["O", 0.0396, 0.0845, 0.8865], ["O", 0.2447, 0.8911, 0.6319], ["N", 0.324, 0.2315, 0.3151], ["O", 0.4236, 0.3541, 0.8977], ["O", 0.8671, 0.7042, 0.5637], ["Mg", 0.2816, 0.8637, 0.172], ["O", 0.4337, 0.8942, 0.2297], ["O", 0.2569, 0.4903, 0.7415], ["O", 0.6685, 0.4893, 0.131], ["N", 0.457, 0.1202, 0.9811], ["O", 0.9325, 0.469, 0.1649], ["O", 0.0402, 0.4584, 0.7774], ["Si", 0.9304, 0.5417, 0.2824], ["O", 0.4525, 0.6874, 0.3499], ["N", 0.6966, 0.046, 0.1351], ["O", 0.7527, 0.0865, 0.3565], ["Mg", 0.5049, 0.0176, 0.1298], ["Mg", 0.9164, 0.25, 0.6424], ["O", 0.5468, 0.8596, 0.4298], ["O", 0.8989, 0.108, 0.5489], ["Mg", 0.1206, 0.7309, 0.3237], ["O", 0.3315, 0.7962, 0.0237], ["O", 0.8835, 0.3117, 0.8037], ["N", 0.1315, 0.3164, 0.4827], ["O", 0.8085, 0.7273, 0.1172], ["Si", 0.0051, 0.3609, 0.4321], ["Mg", 0.1997, 0.6899, 0.0385], ["Mg", 0.9956, 0.5576, 0.0223], ["O", 0.0225, 0.8531, 0.6447], ["Si", 0.0794, 0.9593, 0.2267], ["Mg", 0.7912, 0.688, 0.7362], ["Mg", 0.1447, 0.1891, 0.3437], ["Mg", 0.4772, 0.7207, 0.5179], ["N", 0.5382, 0.1118, 0.2839], ["O", 0.5743, 0.3008, 0.0558], ["N", 0.8419, 0.9552, 0.9758], ["Si", 0.799, 0.0637, 0.6319], ["Mg", 0.268, 0.4029, 0.42], ["O", 0.6698, 0.6228, 0.8389], ["N", 0.5162, 0.286, 0.7027], ["Si", 0.0498, 0.7937, 0.7708], ["N", 0.1193, 0.6749, 0.7533], ["N", 0.5447, 0.911, 0.9786], ["O", 0.5011, 0.37, 0.2482], ["Si", 0.4533, 0.2576, 0.0019], ["O", 0.965, 0.8818, 0.1947], ["Mg", 0.8793, 0.301, 0.1869], ["Si", 0.4473, 0.1796, 0.3661], ["O", 0.6441, 0.3915, 0.8605], ["O", 0.8076, 0.5533, 0.3437], ["Si", 0.9034, 0.4522, 0.7973], ["Si", 0.1463, 0.5455, 0.8023], ["O", 0.1542, 0.2639, 0.8943], ["O", 0.1533, 0.9646, 0.1099], ["Si", 0.5499, 0.043, 0.9059], ["Si", 0.6138, 0.3661, 0.169], ["Si", 0.5137, 0.8069, 0.3033], ["O", 0.3429, 0.6402, 0.5856], ["N", 0.3824, 0.4182, 0.5474], ["O", 0.3488, 0.3046, 0.0851], ["O", 0.9564, 0.8987, 0.4439], ["O", 0.0368, 0.0772, 0.2758], ["N", 0.2802, 0.4542, 0.2541]]}, "run_times": ["r²SCAN and HSE06 on the channel's crystal in our DFT code (4 atoms): 11 s on 16 vCPUs (Intel Xeon).", "melt, quench and vibrations of the glass with PET-MAD, 6 runs (123 atoms): 3,328 to 4,312 s each on 4 vCPUs (AMD EPYC).", "r²SCAN relaxation of the glass in our DFT code, 6 runs (123 atoms): 94 to 360 s each on 16 vCPUs (AMD EPYC, Intel Xeon).", "levels of the glass in our DFT code, once with HSE06 and twice with dielectric-dependent PBE0, 6 runs (123 atoms): 238 to 524 s each on 16 vCPUs (AMD EPYC, Intel Xeon).", "melt and quench of the insulator on the channel with PET-MAD, 10 runs (309 atoms): 754 to 1,871 s each on 16 vCPUs (AMD EPYC, Intel Xeon).", "r²SCAN relaxation of the stack in our DFT code, 10 runs (399 atoms): 412 to 1,159 s each on 16 vCPUs (AMD EPYC, Intel Xeon)."]}